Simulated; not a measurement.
{"formula": "BaCu3S3", "space_group": "Pm-3n", "property": "optical response and colour of a metal", "method": {"name": "r²SCAN", "program": "dft", "known_error": "In our tests on 21 metals, its reflectance near 633 nm missed the measured one by 4 percentage points in the median, but by 19 to 28 in copper, TiN and AuAl₂, and in an earlier test by 38 in VN."}, "notes": ["The spectrum is that of independent particles, without local fields or spin–orbit coupling. The free electrons' damping isn't calculated, but taken as 0.1 eV. The transitions between bands are smeared by 0.1 eV, and their lifetimes, which would smooth peaks and dips, are left out.", "A reflectance is a flat surface's at normal incidence, and the colour is that of its mirror reflection in daylight. They and ε are means over polarisations. The film is free-standing and has that mean ε, and the sunlight is AM1.5G. The sphere is far smaller than the wavelength, and a value for a range is a mean over photon energy.", "r²SCAN puts the filled d bands of Cu too high, so any transitions from them begin too low, in a true metal by some tenths of an eV.", "The lowest plasmon is taken as the first energy at which ε₁ rises through zero with an ε₂ under 2, or under 5 if that zero is sharp. The strongest peak of energy loss can lie far higher."], "values": {"unscreened_plasma_energy_of_free_electrons_eV": 2.69, "lowest_plasmon_eV": 1.4, "interband_onset_eV": null, "width_of_clear_window_above_plasmon_eV": 0.0, "reflectance_percent": {"450 nm": 27, "550 nm": 18, "633 nm": 13, "650 nm": 12}, "permittivity_at_633_nm": {"ε1": 4.4, "ε2": 0.45}, "interband_ε2": {"0.5 eV": 22, "0.75 eV": 15, "1 eV": 4.2, "1.25 eV": 2.2, "1.5 eV": 0.98, "2 eV": 0.33, "3 eV": 4.4, "5 eV": 5.6}, "colour_CIELAB": {"L*": 49, "a*": -2, "b*": -16, "C*": 16}, "sunlight_absorbed_by_an_opaque_piece_percent": 70, "daylight_through_a_10_nm_film_percent": 88, "absorption_of_a_small_sphere_in_water_um2_per_um3": {"400 to 700 nm": 2.5, "700 to 1350 nm": 18}, "mean_interband_ε2_from_800_to_2500_nm": 8.0}, "structure": {"cell": {"a": 6.466}, "sites": [["Ba", "2a", 0, 0, 0], ["Cu", "6c", 0.25, 0, 0.5], ["S", "6d", 0.25, 0.5, 0]], "relaxed_in": "r²SCAN", "starting_structure": "a calculated one from the Alexandria database"}, "ground_state": {"method": "r²SCAN", "program": "dft", "energy_above_hull_meV_per_atom": 0, "magnetic_order": "none"}, "notes_on_the_results": {"notes": ["With the transitions between bands, the lowest plasmon lies at 1.40 eV, where the mean ε₁ rises through zero and ε₂, with the free electrons' part, is 1.5.", "Up to 8 eV, the mean ε₂ of the transitions between bands has local peaks of 21 at 0.5 eV, 11 at 3.6 eV and 7.1 at 7.6 eV. It is already over 1 at 0.3 eV, the lowest energy that is looked at, so no onset is given. But it falls under 1 higher up. Counting only energies below 5 eV, it stays there longest from 1.49 eV, and that stretch ends at 2.69 eV. It is over 1 at the plasmon, so no clear window, in which it would stay under 1, opens there.", "Between 0.5 and 5 eV, a small sphere of it in water absorbs with its most prominent peak at 1.23 eV, where its cross-section for each volume is 41 μm² per μm³ and ε is −2.4 + 2.8i. The sphere's plasmon needs ε₁ near −3.5 and a small ε₂."]}, "run_times": {"this_property": ["r²SCAN single point with independent-particle optics (14 atoms, 256 k-points, 175 bands, k·p interpolation between the k-points): 66 s on 4 vCPUs (AMD EPYC)."]}}